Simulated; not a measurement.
{"property": "XPS core-level shifts at a defect", "host": "zinc-blende ZnS", "formula": "ZnS", "space_group": "F-43m", "defect": "Cl on a site of S next to Na on a site of Zn", "symbol": "Cl_S–Na_Zn(0)", "charge": 0, "series": ["Core-level shifts of Na in zinc-blende ZnS", "Core-level shifts of Cl in zinc-blende ZnS", "Core-level shifts of the host's atoms around a guest on a site of S next to Na on a site of Zn in zinc-blende ZnS"], "method": "Every value is calculated by DFT, and not measured, in the plane-wave PAW program VASP 6.6.1. The cell has 216 sites, on a lattice from r²SCAN in our DFT code, with one mean-value k-point, a cutoff of 320 eV, a finer grid for the density than usual and the PAW files Cl_GW, Na_pv, S_GW and Zn. The start is the lowest state of this charge in an earlier search of many sites, shapes and spins, in r²SCAN and HSE06. Its relaxation is in the meta-GGA r²SCAN, as a closed shell. That state's bonds, charges and core levels are used to choose at most three atoms, within 5.5 Å of the defect. On that structure, r²SCAN, the screened hybrid HSE06 and the GGA PBEsol give each one's binding energy as the difference of two total energies (ΔSCF), without and with a whole core hole. Its electron leaves the cell, the valence electrons relax, and the atoms and the other core electrons are held. The hole has no spin, and there is no spin–orbit coupling. Such an energy holds a constant of the PAW file, so only its shift is given, from a reference in the same supercell. Our own code aligns each cell with the perfect one by its far atoms' core levels, and takes out the potential of a charged defect's images, as Kumagai and Oba's point charges (Phys. Rev. B 89, 195205) in the crystal's calculated static permittivity. Bader charges are from critic2, with the smooth valence density summed in the whole density's basins, so they can differ from all-electron ones. The warm-ups start from neutral atoms' density, which in a charged cell draws a harmless warning from VASP's mixer (BRMIX).", "definitions": "A positive shift is to a higher binding energy. It's that between two peaks of one sample, with one Fermi level, in the limit of few defects. A defect that moves the Fermi level also moves all the peaks together, which isn't counted. A charged defect's own potential is counted, with no screening by free carriers or by a nearby defect of the other sign. The initial-state part is from the Kohn–Sham core level in the ground state, and the screening part is the rest, which is negative where the electrons screen the hole better than at the reference. The final state is the one that an SCF with a closed shell reached, and there are no satellites, widths or intensities. Few atoms lie beside a dilute defect, so a shift doesn't show that its peak could be seen. A small v is a vacancy.", "lab_check": "This method missed its lab check, whose mark was a mean miss of 25%. On 36 shifts of a host's atom with one or two known bonds changed, r²SCAN's mean miss was 0.63 eV, or 56% of the measured shifts' mean size (59% in HSE06 and 52% in PBEsol). Of the 34 that were measured at 0.3 eV or more, it gave 33 the right sign and 1 almost no shift, but it gave the smaller shift of Si–H in silicon the wrong sign. All are lines of O, C, Si, Ge or As, so no metal's line was checked, and none was measured at a lone defect in a bulk crystal. They are of the same bond at a surface, at an interface or in a film, where its strain, screening and charge differ. Our shift was too large in 13 of the 14 where our defect was charged (mostly O–H), and too small in 15 of the 22 where it was neutral. On 6 shifts between two forms of a guest, mostly in heavily doped or implanted samples, r²SCAN's mean miss was 2.55 eV (89%), with every sign right. Most of that miss is from two shifts in SiO₂ between forms of opposite charge, which it made about 2.5 times too large.", "known_error": "In our tests in r²SCAN, a cell about twice as large moved 35 shifts at 16 charged defects by a mean 0.02 eV (1.5% of their mean size) and at most 0.08, and 12 shifts at 6 neutral ones by a mean 0.04 eV (6%) and at most 0.15, at a deep defect in silicon. A cutoff of 600 eV with harder PAW files for the light elements moved 20 shifts by a mean 0.01 eV (0.7%). Like atoms' core levels in the perfect cells differ by up to 0.04 eV, and mostly by under 0.01, so a shift of under 0.1 eV means little. Searching 61 defects again, with three times the random moves, found a lower state at 7 of their 183 stable charges (4%).", "notes": ["In our tests on a few gas molecules, the frozen core of this PAW file for S made S 2p shifts about 6% larger than all-electron ΔSCF's in PySCF."], "lines": [{"line": "Na 1s", "atom": "Na1", "which": "the defect's own Na", "neighbours_in_r²SCAN": "1 Cl at 2.55 Å and 3 S at 2.56 Å", "Bader_charge_in_r²SCAN_e": 0.83, "against": "the line of Na_Zn(-1) in the same crystal", "shift_eV": {"r²SCAN": 0.93, "HSE06": 0.96, "PBEsol": 0.88}, "agreement_between_methods": "The three methods agree on the sign. They span 0.08 eV, or 9% of their mean size.", "parts_in_r²SCAN_eV": {"initial_state": 0.82, "screening": 0.11}, "alignment_and_images_included_in_r²SCAN_eV": 0.28, "reference_sites_in_r²SCAN": [{"neighbours": "4 S at 2.55 to 2.56 Å", "Bader_charge_e": 0.82}]}, {"line": "Cl 2p", "atom": "Cl2", "which": "the defect's own Cl", "neighbours_in_r²SCAN": "3 Zn at 2.50 Å and 1 Na at 2.55 Å", "Bader_charge_in_r²SCAN_e": -0.69, "against": "the line of Cl_S(+1) in the same crystal", "shift_eV": {"r²SCAN": -0.39, "HSE06": -0.41, "PBEsol": -0.38}, "agreement_between_methods": "The three methods agree on the sign. They span 0.03 eV, or 8% of their mean size.", "parts_in_r²SCAN_eV": {"initial_state": -0.59, "screening": 0.2}, "alignment_and_images_included_in_r²SCAN_eV": -0.28, "reference_sites_in_r²SCAN": [{"neighbours": "4 Zn at 2.56 to 2.57 Å", "Bader_charge_e": -0.66}]}, {"line": "S 2p", "atom": "S8", "which": "the S whose bonds the defect changes most, or one of several such, which is on or near a site of its own, 2.6 Å from the nearest part of the defect", "neighbours_in_r²SCAN": "3 Zn at 2.28 Å and 1 Na at 2.56 Å", "Bader_charge_in_r²SCAN_e": -1.02, "against": "the line of S in the perfect crystal", "shift_eV": {"r²SCAN": -0.64, "HSE06": -0.65, "PBEsol": -0.62}, "agreement_between_methods": "The three methods agree on the sign. They span 0.03 eV, or 5% of their mean size.", "parts_in_r²SCAN_eV": {"initial_state": -0.77, "screening": 0.13}, "alignment_and_images_included_in_r²SCAN_eV": 0.0, "reference_sites_in_r²SCAN": [{"neighbours": "4 Zn at 2.33 Å", "Bader_charge_e": -0.94}]}], "structure_in_r²SCAN": {"shape": "One Na lies on a 4-fold site of Zn, with 1 Cl at 2.55 Å and 3 S at 2.56 Å. One Cl lies 0.38 Å from a 4-fold site of S, with 3 Zn at 2.50 Å and 1 Na at 2.55 Å. Those two atoms are 2.55 Å apart.", "largest_force_eV_per_Å": 0.03, "triplet_above_the_closed_shell_at_this_structure_and_k_point_eV": 3.15, "nearest_and_most_shifted_atoms": {"columns": "atom, x, y and z (Å from the defect's middle), Bader charge (e), and initial-state shift (eV; Cl 2p, Na 1s, S 2p and Zn 2p) from its own site in the perfect crystal, or for one of the defect's own atoms from its reference", "rows": ["Na1 0.736 0.736 -0.736 +0.83 +0.82", "Cl2 -0.736 -0.736 0.736 -0.69 -0.59", "Zn3 0.967 -2.028 2.029 +0.96 +0.36", "Zn4 -2.030 -2.030 -0.966 +0.96 +0.36", "Zn5 -2.031 0.967 2.032 +0.96 +0.36", "S6 2.277 2.275 0.615 -1.02 -0.77", "S7 2.276 -0.616 -2.276 -1.02 -0.77", "S8 -0.614 2.278 -2.277 -1.02 -0.77", "S9 -0.532 -3.251 3.252 -0.93 +0.16", "S10 -3.251 -3.252 0.535 -0.93 +0.16", "S11 -3.252 -0.534 3.254 -0.93 +0.16", "S12 -3.210 -0.498 -2.193 -0.94 +0.13", "S13 -0.498 -3.210 -2.193 -0.94 +0.13", "S14 -3.209 2.194 0.499 -0.94 +0.13", "S15 2.195 -3.210 0.499 -0.94 +0.13", "S16 2.194 -0.497 3.211 -0.94 +0.13", "Zn17 3.538 0.811 -3.537 +0.94 -0.21", "Zn18 0.814 3.540 -3.537 +0.94 -0.21"]}, "references": {"Cl_S(+1)": "One Cl lies on a 4-fold site of S, with 4 Zn at 2.56 to 2.57 Å.", "Na_Zn(-1)": "One Na lies on a 4-fold site of Zn, with 4 S at 2.55 to 2.56 Å."}, "primitive_cell_Å": ["2.6951 -2.6951 0.0000", "-2.6951 0.0000 -2.6951", "2.6951 2.6951 0.0000"], "supercell_matrix": [[-3, 0, 3], [-3, 0, -3], [-3, -6, -3]], "nearest_image_Å": 16.2}, "run_times": ["r²SCAN relaxation in VASP, with core levels and a triplet's single point, 3 runs (216 atoms): 1,326 to 1,536 s each on 16 vCPUs (AMD EPYC, Intel Xeon).", "r²SCAN relaxation of the perfect cell in VASP, with core levels (216 atoms): 794 s on 16 vCPUs (Intel Xeon).", "r²SCAN single point in VASP, and its Bader charges in critic2, 4 runs (216 atoms): 1,096 to 1,462 s each on 16 vCPUs (AMD EPYC, Intel Xeon).", "r²SCAN single points without a core hole and with each, in VASP, from a semilocal warm-up, 4 runs (216 atoms): 948 to 2,389 s each on 16 vCPUs (AMD EPYC, Intel Xeon).", "HSE06 single point without a core hole, in VASP, from a semilocal warm-up, 4 runs (216 atoms): 3,225 to 4,159 s each on 16 vCPUs (AMD EPYC, Intel Xeon).", "HSE06 single point with a core hole, in VASP, from a semilocal warm-up, 6 runs (216 atoms): 3,195 to 5,811 s each on 16 vCPUs (AMD EPYC, Intel Xeon).", "PBEsol single points without a core hole and with each, in VASP, from a semilocal warm-up, 4 runs (216 atoms): 729 to 1,756 s each on 16 vCPUs (AMD EPYC, Intel Xeon).", "PBEsol single point without a core hole, in VASP, from a semilocal warm-up (216 atoms): 475 s on 16 vCPUs (AMD EPYC)."]}